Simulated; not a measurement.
{"formula": "C22H26Br2CuN2O4", "space_group": "P-1", "property": "electric field gradients and quadrupole couplings", "method": {"name": "r²SCAN+rVV10", "program": "dft", "known_error": "In our tests on 74 crystals, none a known magnet or with a U, 83 quadrupole couplings lay typically 10% from the measured ones, but small ones can be far off, and in four salts with nearly degenerate d orbitals Fe's Mössbauer splittings were mostly 1.6 to 3 times too large."}, "notes": ["The gradients are for atoms at rest. Vzz is the tensor's principal value of largest size. A coupling is the size of eQVzz/h, for the isotope's tabulated quadrupole moment Q (Stone, IAEA, INDC(NDS)-0833, 2021). A site's number counts its element's sites in the structure's order.", "The gradients are those of the magnetic state, whose order, uneven filling of the orbitals or slight distortion can give a site a gradient or an asymmetry that the structure's symmetry forbids. Where it makes a site's atoms differ, the largest is given. An NQR line leaves out the hyperfine field of that order, which would split it.", "Our tests had no ²H, and no ¹⁴N in a molecule. Where water or a CH₃, NH₃ or NH₄ group turns, a measured coupling is an average, and can be far smaller.", "The remaining notes are on the crystal's structure and ground state.", "r²SCAN binds monovalent Cu in oxides too weakly against divalent Cu and the metal, by about 0.1 eV for each Cu atom in our test against measurement. So it makes Cu₂O unstable against CuO and Cu, though the real one is stable.", "Without a U, the gap in r²SCAN+rVV10 of a compound with moments on an open d shell can be several times too narrow.", "r²SCAN+rVV10 can choose the wrong magnetic order, or give one to a crystal that really has none."], "caution": "Some of these results are doubtful; see the notes after them.", "structure": {"cell": {"a": 5.701, "b": 8.845, "c": 11.903, "alpha": 72.16, "beta": 81.89, "gamma": 72.08}, "sites": [["N", "2i", 0.0029, 0.7723, 0.024], ["H", "2i", -0.0066, 0.8094, 0.4672], ["H", "2i", 0.0574, 0.3763, 0.4403], ["H", "2i", 0.051, 0.0823, 0.3517], ["H", "2i", 0.0977, 0.2727, 0.2629], ["H", "2i", 0.1119, 0.5228, 0.0963], ["H", "2i", 0.1347, 0.7968, 0.7697], ["H", "2i", 0.1696, 0.3898, 0.6393], ["H", "2i", 0.2104, 0.6191, 0.4624], ["H", "2i", 0.2624, 0.1421, 0.0729], ["H", "2i", 0.3072, 0.923, 0.5019], ["H", "2i", 0.4127, 0.3784, 0.2288], ["H", "2i", 0.4647, 0.2608, 0.5073], ["H", "2i", 0.5156, 0.8174, 0.6147], ["Cu", "1a", 0, 0, 0], ["C", "2i", 0.0426, 0.7913, 0.6972], ["C", "2i", 0.0855, 0.6859, 0.5211], ["C", "2i", 0.1415, 0.6408, 0.0912], ["C", "2i", 0.2265, 0.7, 0.6161], ["C", "2i", 0.3104, 0.3853, 0.6934], ["C", "2i", 0.3271, 0.6407, 0.1614], ["C", "2i", 0.3644, 0.53, 0.6919], ["C", "2i", 0.3796, 0.7884, 0.1613], ["C", "2i", 0.4077, 0.8, 0.5534], ["C", "2i", 0.4349, 0.2336, 0.7641], ["C", "2i", 0.4569, 0.4872, 0.2334], ["O", "2i", 0.1717, 0.2557, 0.0304], ["O", "2i", 0.2706, 0.9355, 0.0969], ["Br", "2i", 0.3502, 0.0422, 0.7634]], "relaxed_in": "r²SCAN+rVV10", "starting_structure": "a measured one from the Crystallography Open Database"}, "values": {"sites": {"N": {"Vzz_1e21_V_per_m2": 8.76, "asymmetry": 0.64, "isotope": "14N", "quadrupole_coupling_size_MHz": 4.33, "highest_NQR_line_MHz": 3.94}, "H1": {"Vzz_1e21_V_per_m2": 2.79, "asymmetry": 0.03, "isotope": "2H", "quadrupole_coupling_size_MHz": 0.193, "highest_NQR_line_MHz": 0.146}, "H2": {"Vzz_1e21_V_per_m2": 2.79, "asymmetry": 0.02, "isotope": "2H", "quadrupole_coupling_size_MHz": 0.193, "highest_NQR_line_MHz": 0.145}, "H3": {"Vzz_1e21_V_per_m2": 2.79, "asymmetry": 0.02, "isotope": "2H", "quadrupole_coupling_size_MHz": 0.193, "highest_NQR_line_MHz": 0.146}, "H4": {"Vzz_1e21_V_per_m2": 2.85, "asymmetry": 0.02, "isotope": "2H", "quadrupole_coupling_size_MHz": 0.197, "highest_NQR_line_MHz": 0.149}, "H5": {"Vzz_1e21_V_per_m2": 2.66, "asymmetry": 0.08, "isotope": "2H", "quadrupole_coupling_size_MHz": 0.184, "highest_NQR_line_MHz": 0.142}, "H6": {"Vzz_1e21_V_per_m2": 2.82, "asymmetry": 0.02, "isotope": "2H", "quadrupole_coupling_size_MHz": 0.195, "highest_NQR_line_MHz": 0.147}, "H7": {"Vzz_1e21_V_per_m2": 2.88, "asymmetry": 0.07, "isotope": "2H", "quadrupole_coupling_size_MHz": 0.199, "highest_NQR_line_MHz": 0.152}, "H8": {"Vzz_1e21_V_per_m2": 2.74, "asymmetry": 0.03, "isotope": "2H", "quadrupole_coupling_size_MHz": 0.19, "highest_NQR_line_MHz": 0.143}, "H9": {"Vzz_1e21_V_per_m2": 3.12, "asymmetry": 0.23, "isotope": "2H", "quadrupole_coupling_size_MHz": 0.216, "highest_NQR_line_MHz": 0.174}, "H10": {"Vzz_1e21_V_per_m2": 2.81, "asymmetry": 0.03, "isotope": "2H", "quadrupole_coupling_size_MHz": 0.194, "highest_NQR_line_MHz": 0.147}, "H11": {"Vzz_1e21_V_per_m2": 2.87, "asymmetry": 0.08, "isotope": "2H", "quadrupole_coupling_size_MHz": 0.198, "highest_NQR_line_MHz": 0.153}, "H12": {"Vzz_1e21_V_per_m2": 2.83, "asymmetry": 0.02, "isotope": "2H", "quadrupole_coupling_size_MHz": 0.195, "highest_NQR_line_MHz": 0.148}, "H13": {"Vzz_1e21_V_per_m2": 2.83, "asymmetry": 0.03, "isotope": "2H", "quadrupole_coupling_size_MHz": 0.195, "highest_NQR_line_MHz": 0.148}, "Cu": {"Vzz_1e21_V_per_m2": -4.52, "asymmetry": 0.77, "Vzz_axis": "at 90° to its shortest bond (to O)", "isotope": "63Cu", "quadrupole_coupling_size_MHz": 24.0, "highest_NQR_line_MHz": 13.1}, "C1": {"Vzz_1e21_V_per_m2": 0.51, "asymmetry": 0.28}, "C2": {"Vzz_1e21_V_per_m2": 0.48, "asymmetry": 0.22}, "C3": {"Vzz_1e21_V_per_m2": 2.74, "asymmetry": 0.57}, "C4": {"Vzz_1e21_V_per_m2": 0.49, "asymmetry": 0.37}, "C5": {"Vzz_1e21_V_per_m2": 2.68, "asymmetry": 0.19}, "C6": {"Vzz_1e21_V_per_m2": -1.23, "asymmetry": 0.98}, "C7": {"Vzz_1e21_V_per_m2": 2.14, "asymmetry": 0.25}, "C8": {"Vzz_1e21_V_per_m2": -2.45, "asymmetry": 0.59}, "C9": {"Vzz_1e21_V_per_m2": 0.6, "asymmetry": 0.16}, "C10": {"Vzz_1e21_V_per_m2": 3.59, "asymmetry": 0.63}, "C11": {"Vzz_1e21_V_per_m2": 2.61, "asymmetry": 0.31}, "O1": {"Vzz_1e21_V_per_m2": 21.6, "asymmetry": 0.75, "isotope": "17O", "quadrupole_coupling_size_MHz": 13.4, "highest_NQR_line_MHz": 3.69}, "O2": {"Vzz_1e21_V_per_m2": 12.9, "asymmetry": 0.21, "isotope": "17O", "quadrupole_coupling_size_MHz": 7.98, "highest_NQR_line_MHz": 2.38}, "Br": {"Vzz_1e21_V_per_m2": 71.5, "asymmetry": 0.11, "isotope": "79Br", "quadrupole_coupling_size_MHz": 534, "highest_NQR_line_MHz": 267}}}, "ground_state": {"method": "r²SCAN+rVV10", "program": "dft", "energy_above_hull_meV_per_atom": 258, "magnetic_order": "ferromagnetic", "kind_of_order_is_decided_in_this_method": false}, "notes_on_the_results": {"notes": ["By Löwdin's projections, Cu's d orbitals hold 9.31 electrons, and dxy + dx²−y² − (dxz + dyz)/2 − dz² is −0.53, with z along the axis of Vzz. These counts move charge from anions to cations, so they compare only between sites with like neighbours, and to about 0.03 electron. A positive imbalance makes Vzz more positive, but uneven p orbitals, which aren't counted, often outweigh it.", "Where the asymmetry is near 1, Vzz's sign and axis say little.", "The remaining notes are on the crystal's structure and ground state.", "The magnetic order is undecided, since the lowest states are too close to rank with confidence.", "The gap depends on the order: in r²SCAN+rVV10 and on the same k-points, another state, with opposed spins and no net moment, has a gap that is 0.05 eV wider."]}, "run_times": {"this_property": ["r²SCAN+rVV10 single point with electric field gradients (57 atoms, 96 k-points, spin-polarised): 81 s on 16 vCPUs (AMD EPYC).", "r²SCAN+rVV10 single point (57 atoms, 96 k-points, spin-polarised): 1.9 min on 16 vCPUs (AMD EPYC).", "Together these used 52 vCPU-minutes."]}}